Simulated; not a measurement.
{"step": "CH3Cl* → CH3* + Cl*", "face": "β-Mo₂N(001)", "about": "Part of a network of reactions for the thermal atomic layer deposition of Mo2N on itself. The slab was cut from the crystal at rev-vdW-DF2's lattice (a = 4.244, c = 7.987 Å), and is 10.3 Å thick, with its lowest 67% of atoms held and Mo and N outermost. In rev-vdW-DF2 it had the lowest surface energy of 12 endings with the film's own formula, of 8 low-index faces that aren't polar, each in its smallest cell. In rev-vdW-DF2's tests of this slab with Cl, CO and an adatom, a finer k-mesh than the energies' moved an energy of adsorption by up to 0.03 eV (1.3%), a wider cell (where the site was the same) by 0.01 eV (0.4%), and more held layers by 0.01 eV (0.6%), where the percentages are of those energies' mean size. In rev-vdW-DF2 3.5% of the bulk crystal's phonon modes are imaginary, down to 125i cm⁻¹, so it may distort, though this slab didn't. By that functional's static energies this ending would take up more N wherever the film is stable, so a lone fragment here binds to a face that would probably be partly covered. Vibrations are taken on a rigid slab, so by the reduced mass the stretch of a bond to one of its N, other than H's, can be a quarter or more too low. The film is taken to be this form of the crystal, though it may grow in another, or be amorphous.", "method": "Plane-wave PAW DFT in our DFT code. rev-vdW-DF2 made the structures and vibrations, from starts that learned potentials proposed, and r²SCAN+rVV10, optB88-vdW and RPBE are single points on those structures. optB88-vdW is close kin to rev-vdW-DF2, so their agreement shows little, and RPBE has no dispersion, so it binds large fragments too weakly. A star marks what is adsorbed. Each fragment is alone in its cell on a clean face, where a film that grows is crowded and rough. Energies are electronic, with no zero-point energy unless they say so. The slab is Mo72N36, with its lowest 72 atoms held, in a cell of 1.08 nm² by 27.5 Å, with a dipole correction. Its k-mesh is 2×2 shifted for structures and 3×3 shifted for energies, which are extrapolated from a Gaussian smearing of 0.2 eV. Each energy had a search for lower electronic states. rev-vdW-DF2's also tested for a magnet, and the other methods have spin only where it found one. Wavenumbers are with the slab held still, so by the reduced mass the stretch of a bond to one of its atoms is too low, by up to about half where that atom is much the lighter. Reactants and products are each at their lowest found, and apart, from runs that aren't among those timed here. Free molecules and solids were relaxed in rev-vdW-DF2 too, in cells and meshes of their own, and each method has one cutoff for them and the slab. Atoms count as bonded within 1.22 times the sum of their covalent radii plus 0.1 Å, and hollows of different stacking aren't told apart.", "search": "The learned potential PET-MAD began 18 scans and 40 guesses with the bonds half made, and refined the lowest, which it also tried at 24 other places. Another learned potential climbed from 32 copies of the lowest tops. DFT tried 4 of the lowest paths, and a lower one may exist. Moves between sites and conformers are taken to be faster than the step. One calculator jumped between all these structures, which is the likely cause of any warning on its trajectory's energy.", "known_errors": ["Against 15 barriers of small molecules on Ru, Rh, Ir and NiAl, derived from measurements (three are those of functionals that match molecular beams, one of them RPBE), the mean absolute error was 0.41 eV (46% of the mean size) in rev-vdW-DF2, 0.50 (55%) in r²SCAN+rVV10, 0.35 (39%) in optB88-vdW and 0.16 (18%) in RPBE. On average rev-vdW-DF2 put the 7 from the gas 0.56 eV (77%) too low, the 5 splittings on the surface 0.29 eV (31%) too low and the 3 recombinations 0.28 eV (22%) too high. In rev-vdW-DF2, 29 differences between them of over 0.2 eV (0.87 on average) were 58% off, and 86% had the right sign. So rev-vdW-DF2 missed our pass mark (0.2 eV and 25%, with differences under 50% off and 85% right in sign). RPBE met it. Trends between faces are barely tested. No measured case had a halogen, a precursor or a large ligand, or was on Mo or a silicide.", "A random 162 steps were searched again on PET-MAD alone, about three times as hard and from another seed. In rev-vdW-DF2 its top was over 0.1 eV lower (about 14% of a typical barrier) in 24, and that much higher in 11. Only 10 of the lower ones were converged saddles that lead to the products, and those were at most 0.5 eV lower.", "As a test of the program alone, VASP made r²SCAN+rVV10 single points on the same structures for 1099 steps of smaller fragments without spin. Its barriers differed from our DFT code's by a mean 0.004 eV (0.6% of their mean size), and by at most 0.03."], "outcome": "The top is a saddle that was converged on DFT's forces, with a negative curvature along its mode. DFT relaxations from its two sides gave the structures before and after it. Those could stop at 0.05 eV/Å, so either may be a shelf and no true minimum.", "top_above_the_reactants_eV": {"rev-vdW-DF2": 0.46, "r²SCAN+rVV10": 0.29, "optB88-vdW": 0.43, "RPBE": 0.44, "range": "0.17 eV, 42% of their mean size (0.17 eV without RPBE)"}, "top_above_the_free_molecule_eV": {"rev-vdW-DF2": -0.3, "r²SCAN+rVV10": -0.56, "optB88-vdW": -0.38, "RPBE": 0.32, "range": "0.88 eV, 226% of their mean size (0.26 eV without RPBE)", "signs": "differ, but only by RPBE's"}, "reaction_energy_eV": {"rev-vdW-DF2": -1.86, "r²SCAN+rVV10": -2.07, "optB88-vdW": -1.85, "RPBE": -1.55, "range": "0.52 eV, 28% of their mean size (0.22 eV without RPBE)", "signs": "agree"}, "rates": {"about": "By transition-state theory, at kT/h over the highest in free energy of the top and the two sides, with no tunnelling, diffusion or count of equivalent paths. Where two fragments meet, a constant is per site, and is to be multiplied by both coverages. The adsorbate's atoms vibrate harmonically on a rigid slab, with imaginary modes and those under 50 cm⁻¹ raised to that, which understates the entropy of what is loosely bound.", "°C": [200, 300, 400], "forward": {"rev-vdW-DF2_zero_point_change_to_the_top_eV": -0.12, "rev-vdW-DF2_prefactor_over_the_top_at_300_°C_per_s": "3.7e+13", "log10_rate_constant_per_s": {"rev-vdW-DF2": [9.8, 10.5, 11.1], "r²SCAN+rVV10": [11.6, 12.0, 12.4], "optB88-vdW": [10.2, 10.9, 11.4], "RPBE": [10.0, 10.7, 11.2], "range": [1.8, 1.5, 1.3], "range_without_RPBE": [1.8, 1.5, 1.3]}}, "backward": {"rev-vdW-DF2_zero_point_change_to_the_top_eV": -0.03, "rev-vdW-DF2_prefactor_over_the_top_at_300_°C_per_s": "3.0e+14", "log10_rate_constant_per_s": {"rev-vdW-DF2": [-10.0, -5.6, -2.6], "r²SCAN+rVV10": [-10.5, -6.1, -2.9], "optB88-vdW": [-9.6, -5.3, -2.3], "RPBE": [-6.5, -2.8, -0.1], "range": [4.0, 3.3, 2.8], "range_without_RPBE": [0.9, 0.8, 0.6]}}, "from_the_gas": {"about": "Of an ideal gas that is trapped at every collision, and then either leaves or takes this step, on 15 sites a nm².", "collisions_per_site_and_s_at_10_Pa": [11000.0, 10000.0, 9500.0], "log10_chance_per_collision": {"rev-vdW-DF2": [0.0, 0.0, 0.0], "r²SCAN+rVV10": [0.0, 0.0, 0.0], "optB88-vdW": [0.0, 0.0, 0.0], "RPBE": [-4.5, -3.8, -3.3], "range": [4.5, 3.8, 3.3], "range_without_RPBE": [0.0, 0.0, 0.0]}}}, "in_rev-vdW-DF2": {"apart": {"CH3Cl*": "Cl to 1 Mo", "CH3*": "C to 2 Mo; H to 1 Mo", "Cl*": "Cl to 2 Mo"}, "along_the_path": {"before": {"eV_against_the_top_on_the_structures_mesh": -0.46, "parting_C1–Cl5_Å": 1.83, "bonded": "Cl to 1 Mo"}, "top": {"eV_against_the_top_on_the_structures_mesh": 0.0, "parting_C1–Cl5_Å": 2.44, "bonded": "Cl to 2 Mo"}, "after": {"eV_against_the_top_on_the_structures_mesh": -2.24, "parting_C1–Cl5_Å": 4.15, "bonded": "C to 1 Mo; Cl to 2 Mo"}}, "at_the_top": {"bonds_to_the_slab_Å": {"Cl5–Mo(s)": [2.57, 2.62]}, "own_bonds_Å": {"C1–H2": 1.09, "C1–H3": 1.09, "C1–H4": 1.09}, "bader_charge_e": -0.46, "bader_charges_e": {"C1": -0.07, "H2": 0.04, "H3": 0.04, "H4": 0.04, "Cl5": -0.52}, "work_function_eV": {"clean": 4.15, "with_it": 4.05}, "d_band_centre_of_the_bonded_atoms_when_clean_eV": -0.3, "moment_of_the_cell_μB": 0.55, "largest_move_of_a_slab_atom_Å": 0.12, "wavenumbers_cm-1": "252i 24i 42 56 88 106 199 487 509 794 1364 1364 3017 3185 3190", "structure_Å": "C1 0.00 0.00 3.70; H2 0.56 -0.62 4.40; H3 0.52 0.82 3.21; H4 -1.08 0.08 3.82; Cl5 -0.01 -1.49 1.77; Mo(s) 1.41 -0.77 -0.31; Mo(s) -1.45 -0.79 -0.24"}}, "notes": ["No barrier was sought between the gas and its adsorbed state."], "doubts": ["Some of these results are doubtful; see the notes after them."], "notes_on_the_results": {"doubts": ["The top has a moment in r²SCAN+rVV10 that differs from rev-vdW-DF2's by over 2 μB, so that energy may include the slab's own magnetism."]}, "run_times": ["a search for a fragment's poses with the learned potential PET-MAD (113 atoms): 230 s on 16 vCPUs (Intel Xeon).", "a search for a step's saddles with the learned potential PET-MAD (113 atoms): 1,340 s on 16 vCPUs (AMD EPYC).", "rev-vdW-DF2 search for a saddle and its ends in our DFT code, with the learned potential PET-MAD choosing the steps, 3 runs (113 atoms): 1,301 to 4,503 s each on 16 vCPUs (AMD EPYC, Intel Xeon).", "rev-vdW-DF2 relaxation of a slab in our DFT code (108 atoms): 56 s on 16 vCPUs (AMD EPYC).", "rev-vdW-DF2 single point on a slab in our DFT code, with a search for lower electronic states, 3 runs (108 to 113 atoms): 31 to 1,487 s each on 16 vCPUs (AMD EPYC, Intel Xeon).", "r²SCAN+rVV10 single point on a slab in our DFT code, with a search for lower electronic states (108 atoms): 227 s on 16 vCPUs (AMD EPYC).", "optB88-vdW single point on a slab in our DFT code, with a search for lower electronic states (108 atoms): 95 s on 16 vCPUs (Intel Xeon).", "RPBE single point on a slab in our DFT code, with a search for lower electronic states (108 atoms): 122 s on 16 vCPUs (Intel Xeon).", "searches for saddles and their ends with a learned potential, and not DFT (113 atoms): 52 s on one shared H100.", "r²SCAN+rVV10 single point on a slab in our DFT code, with a search for lower electronic states, 2 runs (113 atoms): 2,078 to 4,787 s each on 32 vCPUs (AMD EPYC, Intel Xeon).", "optB88-vdW single point on a slab in our DFT code, with a search for lower electronic states, 2 runs (113 atoms): 239 to 285 s each on 32 vCPUs (AMD EPYC).", "RPBE single point on a slab in our DFT code, with a search for lower electronic states, 2 runs (113 atoms): 326 to 546 s each on 32 vCPUs (Intel Xeon).", "rev-vdW-DF2 force constants of an adsorbate by finite differences in our DFT code, 2 runs (113 atoms): 735 to 1,111 s each on 16 vCPUs (AMD EPYC).", "rev-vdW-DF2 single point on a slab in our DFT code, with a search for lower electronic states (113 atoms): 775 s on 32 vCPUs (Intel Xeon)."]}